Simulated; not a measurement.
{"formula": "ZnGeO3", "space_group": "R3c", "property": "piezoelectric response", "method": {"name": "r²SCAN, from the Berry phases and stresses of strained cells, the Born charges and the vibrations at Γ, at 0 K", "program": "dft", "known_error": "In our tests of r²SCAN on three crystals like wurtzite, d₃₃ was 2 to 20% from the measured one, and a soft crystal's coefficients, or those whose electrons' and atoms' parts largely cancel, can be much further off."}, "notes": ["The coefficients are the independent ones of one domain, in Voigt's notation, with x along a and y in the plane of a and b. e is for a held strain, and d for a free crystal.", "The remaining notes are on the crystal's structure and ground state.", "The gap of an oxide of Zn, Cd, In or tetravalent Sn in r²SCAN is often half the real one."], "caution": "Some of these results are doubtful; see the notes after them.", "values": {"largest_longitudinal_e_C_per_m2": 1.99, "largest_longitudinal_d_pC_per_N": 6.4, "largest_shear_d_pC_per_N": 5.6, "size_of_hydrostatic_d_pC_per_N": 5.0, "largest_longitudinal_g_mV_m_per_N": 26.1, "largest_thickness_coupling_k2_percent": 4.8, "largest_shear_thickness_coupling_k2_percent": 2.1, "largest_clamped_film_e31f_C_per_m2": 0.53, "largest_harvesting_figure_GPa": 1.8, "e_C_per_m2": {"e15": 0.11, "e22": 0.14, "e31": 0.38, "e33": 1.99}, "d_pC_per_N": {"d15": 1.1, "d22": 0.6, "d31": -0.7, "d33": 6.4}, "elastic_constants_GPa": {"C11": 426, "C12": 179, "C13": 127, "C33": 341, "C44": 103, "C14": 7.0}}, "structure": {"cell": {"a": 5.016, "c": 13.052}, "sites": [["Zn", "6a", 0, 0, 0], ["Ge", "6a", 0, 0, 0.2238], ["O", "18b", 0.0542, 0.345, 0.2967]], "relaxed_in": "r²SCAN", "starting_structure": "a calculated one from the Open Quantum Materials Database"}, "ground_state": {"method": "r²SCAN", "program": "dft", "energy_above_hull_meV_per_atom": 81, "magnetic_order": "none"}, "notes_on_the_results": {"notes": ["The longitudinal e is largest in size along c, at +1.99 C/m². Of that, −0.03 comes from the electrons with the atoms held, and +2.02 from the atoms' shifts, to which the vibration at 146 cm⁻¹ (63% Zn, 23% O and 14% Ge, by kinetic energy) gives +1.87.", "A plate's most nearly longitudinal thickness vibration has a coupling k² of up to 4.8%, with the plate's normal along c. Along it, the static permittivity with the cell held is 26.2, and the stiffness against stretching is 341 GPa. A shear thickness vibration's k² is up to 2.1%, with the normal along (x, y, z) = (0.00, −0.68, 0.73).", "In a film that its substrate holds in the plane, the transverse coefficient e₃₁,f, which is the charge on its faces for a stretch in the plane, is up to 0.53 C/m² in size, with the film's normal along (x, y, z) = (0.00, 0.83, 0.56). The harvesting figure e₃₁,f²/ε is up to 1.8 GPa, with the normal along (x, y, z) = (0.00, −0.89, 0.45), where the film's relative permittivity is 16.5.", "In size, the largest longitudinal d is 6.4 pC/N, along c. The largest voltage coefficient g of a plate with electrodes on its faces, which is d over the free crystal's permittivity, both along its normal, is 26.1 mV m/N, along c. The largest shear coefficient of any cut is 5.6 pC/N in size, with the field along (x, y, z) = (0.00, −0.62, 0.78), and the shear in a plane that contains the field. The hydrostatic coefficient, which is the polarisation that an equal pressure on all sides gives, is 5.0 pC/N in size. For a field along the polar axis, in whichever sense gives the larger result, the least of the three principal strain coefficients is −0.7 pC/N. That is no further from zero than its error of 0.8 pC/N, so its sign isn't settled.", "The remaining notes are on the crystal's structure and ground state.", "Another structure of this formula, one from the Materials Project in space group R-3, lies 65 meV per atom below the crystal."]}, "run_times": {"this_property": ["r²SCAN DFPT Γ-point phonons, permittivity and Born charges with their ground state (10 atoms, 162 k-points, 648-point k-mesh for the field's response in a reduced basis): 3.2 min on 16 vCPUs (Intel Xeon).", "r²SCAN single point with Berry-phase polarisation, 5 runs (10 atoms, 5×5×5 k-mesh): 16 to 28 s each on 4 vCPUs (AMD EPYC), summing to 2.0 min.", "Together these used 60 vCPU-minutes."]}}